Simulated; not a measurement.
{"formula": "Ca6Ag3Ge5", "space_group": "Cm", "property": "plasma frequency and Fermi velocity", "method": {"name": "r²SCAN", "program": "The DFT code and BoltzTraP2 26.3.1", "known_error": "In our tests on 28 metals, its plasma frequencies missed the measured ones by 13% in the median and were mostly too high, most of all in the magnets Fe and FeSn, at 1.7 and 2.6 times the measured."}, "notes": ["BoltzTraP2 interpolated the bands from 507 irreducible k-points. The sums over the Fermi surface are at 300 K, without spin–orbit coupling. The plasma frequency is Drude's, unscreened. All electrons are taken to have one mean free path λ, which isn't calculated. Correlations that make electrons heavier are left out."], "structure": {"cell": {"a": 10.859, "b": 4.53, "c": 14.351, "beta": 109.88}, "sites": [["Ca", "2a", 0, 0, 0], ["Ca", "2a", 0.064, 0, 0.5397], ["Ca", "2a", 0.1372, 0, 0.3029], ["Ca", "2a", 0.2053, 0, 0.8467], ["Ca", "2a", 0.3414, 0, 0.1498], ["Ca", "2a", 0.8642, 0, 0.6977], ["Ag", "2a", 0.3674, 0, 0.5322], ["Ag", "2a", 0.7206, 0, 0.4649], ["Ag", "2a", 0.8473, 0, 0.3101], ["Ge", "2a", 0.4649, 0, 0.3779], ["Ge", "2a", 0.4987, 0, 0.8494], ["Ge", "2a", 0.5749, 0, 0.6992], ["Ge", "2a", 0.6291, 0, 0.1488], ["Ge", "2a", 0.7089, 0, 0.9992]], "relaxed_in": "r²SCAN", "starting_structure": "a calculated one from the Materials Project"}, "values": {"plasma_frequency_eV": 2.23, "rms_fermi_velocity_1e5_m_per_s": 3.26, "resistivity_times_mean_free_path_1e-16_ohm_m2": 38.8, "lowest_plasma_frequency_eV": 0.72, "highest_plasma_frequency_eV": 3.3, "resistivity_times_mean_free_path_along_best_axis_1e-16_ohm_m2": 18.4, "resistivity_times_mean_free_path_along_worst_axis_1e-16_ohm_m2": 233}, "ground_state": {"method": "r²SCAN", "program": "dft", "energy_above_hull_meV_per_atom": 0, "magnetic_order": "none"}, "notes_on_the_results": {"notes": ["The plasma frequency is 3.30 eV along b, 1.86 at 2° from a and 0.72 at 2° from the normal to the ab plane, with a root mean square of 2.23. On their own k-mesh, these sums have 0.42 states per eV and atom at the Fermi level.", "The resistivity times λ is 18.4 × 10⁻¹⁶ Ω m² along b, 53.6 at 4° from a and 233 at 4° from the normal to the ab plane, with a harmonic mean of 38.8."]}, "run_times": {"this_property": ["r²SCAN single point with band energies, 5 runs (14 atoms, 144 k-points): from 25 s (bands at 69 k-points) to 79 s (bands at 507 k-points) on 16 vCPUs (AMD EPYC), summing to 5.0 min.", "BoltzTraP2, band interpolation and Boltzmann transport, 3 runs (14 atoms, 5 bands): from 3 s (69 irreducible k-points) to 4 s (507 irreducible k-points) on 4 vCPUs (AMD EPYC), summing to 11 s.", "Together these used 82 vCPU-minutes."]}}